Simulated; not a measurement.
{"formula": "Na2H2P2O7", "space_group": "Fddd", "property": "refractive index and optical absorption", "method": {"name": "r²SCAN by independent particles, moved to HSE06's gap, without excitons, local fields, phonons or spin–orbit coupling", "program": "dft", "known_error": "In our tests on 54 crystals with direct gaps over 1.2 eV, it missed the refractive index measured below the gap by 3% on average, while Abbe numbers were about a quarter too high, and absorption near the edge was often only half the measured."}, "notes": ["The onsets share the error of HSE06's gap. In our tests on 19 crystals other than halides to which it gave over 6 eV, HSE06 missed the measured gap, mostly an edge of absorption, by 0.65 eV on average, and was usually too narrow.", "The remaining notes are on the crystal's structure and ground state.", "The gap in r²SCAN is typically 20 to 30% too narrow, by our tests."], "structure": {"origin_choice": 2, "cell": {"a": 6.839, "b": 12.273, "c": 27.235}, "sites": [["Na", "32h", 0.0253, 0.2668, 0.4235], ["H", "16f", 0.125, 0.4465, 0.125], ["H", "16g", 0.125, 0.125, 0.5084], ["P", "32h", 0.0328, 0.018, 0.302], ["O", "16g", 0.125, 0.125, 0.2776], ["O", "32h", 0.0288, 0.0442, 0.7439], ["O", "32h", 0.0674, 0.2867, 0.3339], ["O", "32h", 0.101, 0.3047, 0.6685]], "relaxed_in": "r²SCAN", "starting_structure": "a measured one from the Crystallography Open Database"}, "values": {"refractive_index_at_long_wavelengths": 1.53, "electronic_permittivity": 2.34, "refractive_index_at_589_nm": 1.54, "refractive_index_at_589_nm_by_polarisation": {"along a": 1.53, "along b": 1.54, "along c": 1.56}, "birefringence_at_long_wavelengths": 0.027, "birefringence_at_589_nm": 0.028, "abbe_number": 85, "onset_of_direct_absorption_at_1_per_μm_eV": 8.05, "onset_above_band_gap_eV": 0.85, "onset_of_direct_absorption_at_10_per_μm_eV": 8.93, "direct_absorption_at_589_nm_per_μm": 0, "efficiency_of_an_ideal_solar_cell_0.5_μm_thick_by_direct_absorption_percent": 0.0}, "measured": ["Measured on Na2H2P2O7 (monoclinic): refractive index 1.51 (at 589 nm).", "Measured on Na2H2P2O7 (phase not stated): refractive index 1.51 (at 589 nm, anisotropic crystal).", "Measured on Na2H2P2O7 (monoclinic): refractive index 1.51 (single listed value)."], "ground_state": {"method": "r²SCAN", "program": "dft", "energy_above_hull_meV_per_atom": 0, "magnetic_order": "none"}, "notes_on_the_results": {"notes": ["Every transition is moved up by 1.17 eV, which makes the least direct gap 7.28 eV, as in HSE06. The band gap in HSE06 is 7.20 eV, and without phonons nothing is absorbed between the two.", "The transition across r²SCAN's least direct gap, at Γ, is forbidden or nearly so: its Kane energy 2|p|²/m is under 0.01 eV. The first transition at that point whose mean Kane energy is 1 eV or more lies 1.32 eV higher.", "Direct absorption that is under 1 per μm, but can still matter in a thick piece, begins at the least direct gap of 7.28 eV.", "Some polarisation reaches 1 per μm at 7.78 eV, and at 8.50 eV all of them do, a spread of 0.72 eV. By axis, it is first reached at 7.78 eV along a, 8.23 eV along b and 8.50 eV along c.", "Up to 14 eV, the mean ε₂, smoothed by 0.1 eV, has a peak of 2.9 at 12.0 eV."]}, "run_times": {"this_property": ["HSE06 single point with band energies (52 atoms, 12 k-points, bands at 4 k-points): 42 s on 16 vCPUs (AMD EPYC).", "r²SCAN single point with independent-particle optics (52 atoms, 36 k-points, 18-point k-mesh for the optics, 286 bands, k·p interpolation between the k-points): 43 s on 16 vCPUs (AMD EPYC).", "r²SCAN single point with independent-particle optics (52 atoms, 36 k-points, 1 k-point for the optics, 95 empty bands): 15 s on 16 vCPUs (AMD EPYC).", "Together these used 27 vCPU-minutes."]}}